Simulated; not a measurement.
{"formula": "CsSrTiF6", "space_group": "Imma", "property": "electric field gradients and quadrupole couplings", "method": {"name": "r²SCAN+U (U = 1.4 eV on Ti)", "program": "dft", "known_error": "In our tests on 74 crystals, none a known magnet or with a U, 83 quadrupole couplings lay typically 10% from the measured ones, but small ones can be far off, and in four salts with nearly degenerate d orbitals Fe's Mössbauer splittings were mostly 1.6 to 3 times too large."}, "notes": ["The gradients are for atoms at rest. Vzz is the tensor's principal value of largest size. A coupling is the size of eQVzz/h, for the isotope's tabulated quadrupole moment Q (Stone, IAEA, INDC(NDS)-0833, 2021). A site's number counts its element's sites in the structure's order.", "The gradients are those of the magnetic state, whose order, uneven filling of the orbitals or slight distortion can give a site a gradient or an asymmetry that the structure's symmetry forbids. Where it makes a site's atoms differ, the largest is given. An NQR line leaves out the hyperfine field of that order, which would split it.", "The remaining notes are on the crystal's structure and ground state.", "In our tests on five chlorides and bromides, the gap in r²SCAN with a U was up to 1.5 eV too narrow. We have tested no fluoride, whose gap may be several eV too narrow.", "r²SCAN+U can choose the wrong magnetic order, or give one to a crystal that really has none.", "A U can give moments to a compound with one d electron that really has none, as it does the metal SrVO₃, and VO₂, whose ions really pair."], "caution": "Some of these results are doubtful; see the notes after them.", "structure": {"cell": {"a": 7.641, "b": 8.117, "c": 10.451}, "sites": [["Cs", "4e", 0, 0.25, 0.5996], ["Sr", "4a", 0, 0, 0], ["Ti", "4c", 0.25, 0.25, 0.25], ["F", "4e", 0, 0.25, 0.1837], ["F", "4e", 0, 0.25, 0.8855], ["F", "16j", 0.2244, 0.0762, 0.3776]], "relaxed_in": "r²SCAN+U (U = 1.4 eV on Ti)", "starting_structure": "a calculated one from the Alexandria database"}, "values": {"sites": {"Cs": {"Vzz_1e21_V_per_m2": 5.14, "asymmetry": 0.14, "isotope": "133Cs", "quadrupole_coupling_size_MHz": 0.427, "highest_NQR_line_MHz": 0.091}, "Sr": {"Vzz_1e21_V_per_m2": 8.29, "asymmetry": 0.96, "isotope": "87Sr", "quadrupole_coupling_size_MHz": 61.1, "highest_NQR_line_MHz": 9.39}, "Ti": {"Vzz_1e21_V_per_m2": -6.74, "asymmetry": 0.76, "Vzz_axis": "at 46° to its shortest bond (to F)", "isotope": "49Ti", "quadrupole_coupling_size_MHz": 40.3, "highest_NQR_line_MHz": 8.09}, "F1": {"Vzz_1e21_V_per_m2": 4.71, "asymmetry": 0.05}, "F2": {"Vzz_1e21_V_per_m2": 0.26, "asymmetry": 0.34}, "F3": {"Vzz_1e21_V_per_m2": 3.61, "asymmetry": 0.13}}}, "ground_state": {"method": "r²SCAN+U", "program": "dft", "energy_above_hull_meV_per_atom": 41, "magnetic_order": "ferromagnetic", "kind_of_order_is_decided_in_this_method": false}, "notes_on_the_results": {"notes": ["Where the asymmetry is near 1, Vzz's sign and axis say little.", "The remaining notes are on the crystal's structure and ground state.", "The crystal's relaxation moved far from the starting structure.", "The magnetic order is undecided, since the lowest states are too close to rank with confidence.", "The electrons with a U may settle in several states, and this is the lowest that a search found in this cell."]}, "run_times": {"this_property": ["r²SCAN+U single point with electric field gradients (18 atoms, 128 k-points, spin-polarised): 29 s on 16 vCPUs (Intel Xeon)."]}}